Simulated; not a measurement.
{"formula": "Ga2Se2S", "space_group": "Cc", "property": "large polarons", "method": {"name": "r²SCAN, by Fröhlich's model and Feynman's solution of it, from the band masses, the Born charges and the vibrations at Γ", "program": "dft", "known_error": "In our tests on six simple semiconductors and halides, the electrons' coupling lay within 20% of the value that follows from measurements in five (listed by Devreese, arXiv:cond-mat/0004497) and was half of it in CuCl (whose measured phonon we took from memory), and holes, edges of d or f bands and compounds of Pb, Bi or Po weren't tested."}, "notes": ["Spin–orbit coupling is left out. Where an edge is made of the levels of Se, other than s levels, it can change that carrier's mass severalfold, and the other values change with the mass.", "Masses are in electron masses, at the polar phonons' energy from each band edge, and α is the Fröhlich coupling. The model leaves out short-range forces, which can trap a carrier whatever its α.", "The remaining notes are on the crystal's structure and ground state.", "The gap in r²SCAN is typically 20 to 30% too narrow, by our tests."], "structure": {"cell": {"a": 11.625, "b": 6.636, "c": 7.375, "beta": 120.89}, "sites": [["Ga", "4a", 0, 0.0615, 0], ["Ga", "4a", 0.1574, 0.3972, 0.4925], ["Se", "4a", 0.0217, 0.4161, 0.1071], ["Se", "4a", 0.3595, 0.3997, 0.1147], ["S", "4a", 0.1965, 0.0894, 0.6265]], "relaxed_in": "r²SCAN", "starting_structure": "a calculated one from the Open Quantum Materials Database"}, "values": {"electron_frohlich_coupling": 0.644, "electron_polaron_binding_meV": 18, "electron_polaron_mass_m_e": 0.25, "hole_frohlich_coupling": 1.4, "hole_polaron_binding_meV": 41, "hole_polaron_mass_m_e": 1.4, "mean_longitudinal_polar_phonon_meV": 28}, "ground_state": {"method": "r²SCAN", "program": "dft", "energy_above_hull_meV_per_atom": 4, "magnetic_order": "none"}, "notes_on_the_results": {"notes": ["ε∞ is 6.21 and ε₀ is 10.1, and 1/ε∞ − 1/ε₀, as a mean over directions, is 0.0606. The longitudinal polar modes that screen most lie between 12 and 50 meV. One mean stands for them only roughly.", "Electrons, at Γ: the conductivity mass is 0.22, and α uses ⟨√m⟩² = 0.22. Summed over the polar modes, α is 0.64, and with a mean phonon of 28 meV the length √(ħ/2mω) is 25.0 Å. The polaron is bound by 18.0 meV, and its mass is 0.25.", "Holes, at Γ: the conductivity mass is 0.93, and α uses ⟨√m⟩² = 1.2. Summed over the polar modes, α is 1.40, and with a mean phonon of 29 meV the length √(ħ/2mω) is 10.6 Å. The polaron is bound by 41.0 meV, and its mass is 1.4. With the band's anisotropy, the coupling adds to the polaron's mass, to first order, as α = 2.32 would in a round band. By direction and band, the masses run from about 0.24 to 8.0 or more, so one mass stands for them only roughly.", "Each band within 0.12 eV of an edge is calculated out to 0.4 Å⁻¹ from it, and interpolated smoothly between the calculated directions. The conductivity mass is from the carriers' mean squared speed in those bands, by Boltzmann's weights. Their kT is set to two fifths of the phonons' energy, so that a parabolic band's current would be carried at that energy.", "For the coupling and the range of masses, a band is taken as a parabola in each direction, which understates α and the polaron's mass where it flattens further out. Where it doesn't reach the phonons' energy, the parabola is fitted where it comes nearest to that, and is rough. In the coupling, a split-off band counts by its Boltzmann factor at 300 K, or is left out if it's over 0.04 eV away and flat in some direction. A polaron's mass is the conductivity mass times the factor that Feynman's whole solution gives for the ellipsoid that best fits its band."]}, "run_times": {"this_property": ["r²SCAN DFPT Γ-point phonons, permittivity and Born charges with their ground state (10 atoms, 4×4×4 k-mesh, further k-points of its own for the field's response): 99 s on 16 vCPUs (Intel Xeon).", "r²SCAN single point with band energies (10 atoms, 36 k-points, bands at 105 k-points): 25 s on 16 vCPUs (Intel Xeon).", "Together these used 33 vCPU-minutes."]}}